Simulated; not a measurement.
{"formula": "BiSbTeSe2", "space_group": "R3m", "property": "the electronic and static permittivities, Born charges and optical vibrations at Γ", "method": {"name": "the dielectric response, starting from the crystal as relaxed in r²SCAN0", "program": "our DFT code", "as_run": ["Our DFT code calculated the response to a field and the vibrations at Γ by perturbation theory in r²SCAN0, for the relaxed crystal. The force constants come from a coarser k-mesh than usual, and are corrected by the change that r²SCAN shows between the two."], "in_general": "Perturbation theory gives the electronic permittivity and, except in most magnets, the Born charges. Where it can't take the ground state's functional, another stands in. Harmonic vibrations give the ions' part. Against measurements, r²SCAN's electronic permittivity was typically 5% off (HSE06's 2%), at worst 31% high or 66% low, and the top frequency 3%. Across 120 crystals, r²SCAN's static permittivity was typically 4% off below 20, and 21% above. Our DFT code gives the electrons' response and force constants. A repeat uses VASP. Our own scripts take slopes where runs give only forces or Berry phases, impose symmetry and sum rules, find the modes, and apply Gonze and Lee's formulas.", "caveats": ["Those differ slightly, which adds to the error of any difference between the runs, and can by itself fail a check.", "The real crystal has Bi and Sb mixed on one site, and Te and Se on another. This is an ordered model of it, with one element in each plane."]}, "notes": ["Our DFT code calculated the response to a field and the vibrations at Γ by perturbation theory in r²SCAN0, for the relaxed crystal. The force constants come from a coarser k-mesh than usual, and are corrected by the change that r²SCAN shows between the two."], "caution": "Some of these results are doubtful; see the notes after them.", "values": {"electronic_permittivity": null, "static_permittivity": null, "refractive_index": null, "birefringence": null, "lowest_optical_vibration_at_Γ_in_cm⁻¹": null, "highest_vibration_at_Γ_without_the_longitudinal_shift_in_cm⁻¹": null, "highest_vibration_at_Γ_with_the_longitudinal_shift_in_cm⁻¹": null}, "structure": {"cell": {"a": 4.169, "c": 30.523}, "sites": [["Bi", "3a", 0, 0, 0], ["Sb", "3a", 0, 0, 0.2111], ["Te", "3a", 0, 0, 0.8218], ["Se", "3a", 0, 0, 0.3833], ["Se", "3a", 0, 0, 0.6047]], "relaxed_in": "r²SCAN0", "starting_structure": "a calculated one, made by putting other elements into a structure from the Materials Project or the Crystallography Open Database and relaxing it with the learned potential PET-OMat"}, "notes_on_the_results": {"notes": ["This tool's values are printed only as calculated, and are too unsure to count as results. The response to a field didn't converge with the k-points of our usual mesh, and a run on a finer one gave no result.", "Electronic permittivity ε∞, with the ions held: 17.23 in the plane of a and b and 8.48 along c, with a mean of 14.31. Well below the gap and above the vibrations, the mean gives a refractive index of 3.783, and the birefringence is 1.240, with the lower index for a field along c.", "Born charges in e, as means over directions: Bi +5.98 (principal values +2.65, +7.65 and +7.65), Sb +5.52 (principal values +2.24, +7.16 and +7.16), Te −2.59 (principal values −3.71, −3.71 and −0.34), Se1 −3.73 (principal values −4.87, −4.87 and −1.44), Se2 −5.19 (principal values −6.23, −6.23 and −3.11). For a shift and a field along c they are +2.65, +2.24, −0.34, −1.44 and −3.11.", "Static permittivity, with the ions free and the cell held: 180 in the plane of a and b and 11.4 along c, with a mean of 124. Of the 110 that the ions add to the mean, 108 comes from the vibration at 56 cm⁻¹ (kinetic energy 54% Se, 27% Sb and 15% Bi). The lowest vibration that adds 0.1 or more is at 39 cm⁻¹ (44% Bi, 29% Sb and 22% Te), and adds 0.54. The polar vibrations' mean frequency, weighted by what each adds and taken over inverse squares, is 56 cm⁻¹.", "Optical vibrations at Γ, without the longitudinal shift, in cm⁻¹: 39* (×2), 56* (×2), 71*, 125* (×2), 137* (×2), 148*, 172*, 193*. Those marked * are infrared-active. The lowest one's kinetic energy is 44% Bi, 29% Sb and 22% Te, and the highest one's 52% Sb, 31% Te and 13% Se. With the field that a long polar wave brings, the highest frequency in any direction is 198 cm⁻¹, and that vibration's kinetic energy is 57% Sb, 27% Te and 16% Se."], "on_the_method": {"caveats": ["This tool's values are printed only as calculated, and are too unsure to count as results."]}}, "run_times": {"this_calculation": ["Our DFT code, r²SCAN0 DFPT Γ-point phonons with their ground state (5 atoms, 98 k-points): 22 min on 32 vCPUs (Intel Xeon).", "Our DFT code, r²SCAN DFPT Γ-point phonons with their ground state (5 atoms, 98 k-points): 27 s on 4 vCPUs (AMD EPYC).", "Our DFT code, r²SCAN DFPT Γ-point phonons with their ground state (5 atoms, 338 k-points): 36 s on 16 vCPUs (Intel Xeon).", "Our DFT code, r²SCAN0 single point (5 atoms, 64 k-points): 18 s on 16 vCPUs (Intel Xeon).", "Our DFT code, r²SCAN0 DFPT permittivity and Born charges with their ground state (5 atoms, 64 k-points): 5.2 min on 16 vCPUs (AMD EPYC).", "Our DFT code, r²SCAN DFPT permittivity and Born charges with their ground state (5 atoms, 64 k-points): 3.8 min on 4 vCPUs (Intel Xeon).", "Our DFT code, r²SCAN DFPT permittivity and Born charges with their ground state (5 atoms, 338 k-points, 1,728-point k-mesh for the density and further k-points of its own for the field's response): 69 s on 16 vCPUs (AMD EPYC).", "Our DFT code, r²SCAN0 DFPT permittivity and Born charges with their ground state, unfinished (5 atoms, 392 k-points): 10 h on 32 vCPUs (AMD EPYC).", "Together these used 334 vCPU-hours."]}}